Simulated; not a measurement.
{"what": "Modifying a surface, as before an etch: added O, on bare Ta(110)", "coverage": "3 O atoms in the cell, which is 3.3 per nm², or 1/4 for each (1×1) cell of the unreconstructed face", "series": "The coverage changes, through 1, 3, 4, 6, 9, 12, 18 and 24 in the cell.", "method": "Plane-wave PAW DFT in our DFT code, with a smooth cutoff centred on 570 eV, a shifted 3×4 mesh, a dipole correction, and Gaussian smearing of 0.2 eV, extrapolated to zero. Slabs and gases were relaxed in r²SCAN+rVV10. RPBE and rev-vdW-DF2 are single points on the r²SCAN+rVV10 structures and lattice, and of those only rev-vdW-DF2 has dispersion. The cell keeps the untreated lattice, so a modified layer can be strained. Energies have no zero-point, thermal or spin–orbit terms, and none is a barrier. Each slab's energy had a search for lower electronic states, spin-polarised ones included. Each gas is the lowest of a few shapes, in each functional's own lowest spin, which needn't be the measured ground state.", "starting_surface": "Ta₆₀, over 92.0 Å². The slab was cut from the bulk crystal, with 5 atomic layers. The lowest 2 are held at the bulk's places.", "search": "Basin hopping with short anneals, on the learned potentials PET-MAD-XS and PET-MAD-S (1.6), which have no spin, tried 7,349 structures, with the added atoms on the surface, in its bonds and beneath it. The surface's own atoms could move, but none was added or lost. A structure didn't count if a molecule had come off, if two like added atoms had bonded, if one lay among the held atoms, or if it stood over 6 Å above the starting top. DFT calculated 16 of them and relaxed 8, with PET-MAD-S choosing the optimiser's steps. DFT ranked them without spin, apart from the few that had a search for lower states. The lowest in this cell needn't be the real surface's form, nor one that it can reach.", "known_errors": "This kind's check against measurements passed for structures, and missed for energies and levels. In r²SCAN+rVV10, 25 bond lengths of adatoms on metals, Si and Ge were off by a mean 1.3% (0.03 Å), and the commonest site was right in all 30 layers, though for I on Ni(100) the lowest structure was a rebuilt one, and not the measured overlayer. It overbound H, O, Cl and I on metals by a mean 12% of the bond to the free atom (0.41 eV in 14 cases, against a mark of 8%), and by 28% in the four with a halogen. On those 14, rev-vdW-DF2 erred by 12% and RPBE by 5%. They take the lowest calculated coverage, which can be below the measured one. In r²SCAN+rVV10, eight changes of a work function, ionisation energy or electron affinity were off by a mean 38% (0.51 eV, against a mark of 25%), and 11 of 12 measured signs were right. The largest error was 87% (2.6 eV), for O on diamond, where the search found a rebuilt layer that the real surface needn't have. Against nine measured enthalpies of reactions among main-group gases, the bare electronic energies were off by a mean 2% (0.16 eV) in r²SCAN+rVV10, 8% in RPBE, 5% in rev-vdW-DF2 and 2% in HSE06. Against four of tungsten's fluorides, which also lack spin–orbit coupling, r²SCAN+rVV10 overbound by a mean 7% (0.9 eV). Removal energies haven't been checked against measurements, and aren't etch rates. They can jump by several eV between coverages, with how well the hole heals. Of about 1,600 whose remaining atoms another calculation also reached, a fifth were over 10% lower with the rest in its lowest known form. RPBE's removal energies can be far below the others'. In one test each on Si, TiN and HfO₂, relaxing the slabs in RPBE at its own volume raised them by 1, 5 and 19% (up to 0.65 eV), which closed under a fifth of that difference. A second search, twice as hard and from another seed, ended over 0.05 eV a cell above or below the first in 3 of 78 plain overlayers, and in 33 of 76 rebuilt layers. Those 33 differed by a median 3% of the mean reaction energy (0.04 eV), and four by over 10%. On the same structures and one k-point, VASP differed from our DFT code by a mean 0.7% in both 173 reaction energies (0.01 eV) and 100 removal energies (0.03 eV).", "lowest_structure_in_r²SCAN+rVV10": "The added atoms lie on the surface, and break none of its back bonds.", "reaction_energies_eV (negative is downhill)": [{"reaction": "1/2 O₂(g) → O(surface)", "mean_from_the_starting_surface": {"r²SCAN+rVV10": -5.44, "RPBE": -4.66, "rev-vdW-DF2": -5.12}, "methods_on_its_sign": "they agree", "mean_from_1_to_3_in_the_cell": {"r²SCAN+rVV10": -5.48, "RPBE": -4.7, "rev-vdW-DF2": -5.16}}, {"reaction": "O(g) → O(surface)", "mean_from_the_starting_surface": {"r²SCAN+rVV10": -8.27, "RPBE": -7.55, "rev-vdW-DF2": -8.2}, "methods_on_its_sign": "they agree"}, {"reaction": "H₂O(g) → O(surface) + H₂(g)", "mean_from_the_starting_surface": {"r²SCAN+rVV10": -2.95, "RPBE": -2.29, "rev-vdW-DF2": -2.7}, "methods_on_its_sign": "they agree"}], "taking_off_an_atom": {"about": "The energy to take one atom of the surface into the gas, alone or with ligands from within 5 Å. PET-MAD-S ranked up to 12 unlike atoms that have enough within that reach, mostly with only their own and the nearest others, and DFT relaxed what the easiest of those left behind. That had no further search, so each value is an upper bound on its reaction's energy in this cell. A lone atom was taken from a modified site. Bonds and moves are net changes, since a like atom can drop into the hole. Only these products were tried.", "from_this_surface": [{"leaves_as": "Ta(g)", "its_unpaired_electrons_in_r²SCAN+rVV10": 3, "energy_eV": {"r²SCAN+rVV10": 9.78, "RPBE": 8.7, "rev-vdW-DF2": 9.58}, "methods_on_the_sign": "they agree", "bonds_cut": {"Ta–Ta": 6, "Ta–O": 1}, "net_bonds_gained_by_the_rest": {"Ta–O": 1}, "atoms_tried": 4, "largest_move_of_the_rest_Å": 1.35}, {"leaves_as": "TaO₂(g)", "its_unpaired_electrons_in_r²SCAN+rVV10": 1, "energy_eV": {"r²SCAN+rVV10": 10.59, "RPBE": 8.23, "rev-vdW-DF2": 9.58}, "methods_on_the_sign": "they agree", "bonds_cut": {"Ta–Ta": 6, "Ta–O": 6}, "its_ligands": "It had none of its 2 ligands, and took 2 from other atoms.", "atoms_tried": 9, "largest_move_of_the_rest_Å": 0.37, "with_the_rest_in_its_lowest_known_form": {"about": "Another calculation reached a lower structure of the remaining atoms, by taking Ta off the surface with added O (1 in the cell). Getting there from this one may take several hops, which weren't calculated.", "energy_eV": {"r²SCAN+rVV10": 10.28, "RPBE": 7.9, "rev-vdW-DF2": 9.29}}}], "from_the_starting_surface": [{"leaves_as": "Ta(g)", "its_unpaired_electrons_in_r²SCAN+rVV10": 3, "energy_eV": {"r²SCAN+rVV10": 9.87, "RPBE": 8.85, "rev-vdW-DF2": 9.7}, "methods_on_the_sign": "they agree", "bonds_cut": {"Ta–Ta": 6}, "atoms_tried": 2, "largest_move_of_the_rest_Å": 0.15}]}, "the_modified_layer": {"about": "All in r²SCAN+rVV10, as means over each group. For the surface's own atoms, two numbers are the values before and after the modification. Bonds are judged by distance. A back bond joins two of the starting surface's atoms, other than H and terminal groups, and counts as broken once it's 25% longer or another atom has gone into it. ICOHP (more negative for a stronger covalent bond, and not a bond energy) and the bond order ICOBI come from our DFT code's own, still provisional projection, and compare only between bonds of the same elements. Bader's charges are left out where their basins are in doubt. Löwdin's depend on the projection, and show only trends.", "added_atoms": [{"atoms": "3 O, bonded to 3 Ta", "height_over_those_Å": 1.02, "Bader_charge_e": -1.28, "Löwdin_charge_e": -0.62, "O–Ta": {"length_Å": 2.037, "range_Å": [1.99, 2.06], "ICOHP_eV": -4.86, "ICOBI": 0.6}}], "lowest_and_highest_added_atom_over_the_starting_top_Å": [1.17, 1.19], "mean_distance_to_the_nearest_like_added_atom_Å": {"O": 3.56}, "the_surface's_atoms": [{"atoms": "5 Ta, bonded to 1 O of the added atoms", "rise_Å": 0.08, "Bader_charge_e": [-0.12, 0.28], "change_of_Löwdin_charge_e": 0.23, "back_bonds_an_atom": {"before": 6.0, "kept": 6.0, "new": {"Ta": 0.4}}, "kept_back_bonds": {"to": "Ta", "length_Å": [2.825, 2.85], "ICOHP_eV": [-2.38, -2.15], "ICOBI": [0.576, 0.497]}}, {"atoms": "2 Ta, bonded to 2 O of the added atoms", "rise_Å": 0.26, "Bader_charge_e": [-0.12, 0.84], "change_of_Löwdin_charge_e": 0.51, "back_bonds_an_atom": {"before": 6.0, "kept": 6.0, "new": {"Ta": 1.0}}, "kept_back_bonds": {"to": "Ta", "length_Å": [2.825, 2.975], "ICOHP_eV": [-2.38, -1.65], "ICOBI": [0.576, 0.387]}}], "broken_back_bonds_in_the_cell": 0}, "levels_eV": {"work_function_before_and_after": {"r²SCAN+rVV10": [4.94, 4.49], "RPBE": [4.63, 4.22], "rev-vdW-DF2": [4.93, 4.59]}, "its_change": {"r²SCAN+rVV10": -0.46, "RPBE": -0.41, "rev-vdW-DF2": -0.34}}, "other_structures": {"others_that_r²SCAN+rVV10_relaxed_to_within_0.01_to_0.2_eV_a_cell": 0, "some_with_other_sites_or_bonds (which needn't be the next lowest)": [{"r²SCAN+rVV10_energy_above_this_one_eV_a_cell": 1.44, "added_atoms": "2 O bonded to 3 Ta; 1 O bonded to 6 Ta, with at least one of those over 0.6 Å above it. Broken bonds of the surface's own: 0."}]}, "structure": {"about": "Relaxed in r²SCAN+rVV10, in Cartesian Å, and without its 36 deepest atoms.", "cell": [[10.924, 0.0, 0.0], [-3.972, 8.427, 0.0], [0.0, 0.0, 29.0]], "added": ["O 5.55 3.47 12.39", "O -0.25 0.74 12.39", "O 3.31 0.70 12.37"], "others": ["Ta 1.51 0.72 11.46", "Ta 4.44 2.10 11.46", "Ta 7.30 3.52 11.30", "Ta 5.55 7.85 11.29", "Ta -1.05 2.28 11.28", "Ta 4.88 5.07 11.28", "Ta 0.08 7.55 11.27", "Ta 2.51 6.35 11.27", "Ta -0.53 4.91 11.27", "Ta 7.95 6.26 11.12", "Ta 6.98 0.66 11.12", "Ta 1.95 3.59 11.11", "Ta 8.92 4.22 9.01", "Ta 3.98 7.04 9.01", "Ta 0.99 5.62 9.00", "Ta 8.44 1.43 8.98", "Ta 6.44 5.64 8.98", "Ta -1.47 7.02 8.98", "Ta 1.48 8.42 8.98", "Ta 3.47 4.23 8.97", "Ta 0.49 2.82 8.96", "Ta 0.02 0.02 8.96", "Ta 5.94 2.81 8.96", "Ta 2.97 1.42 8.96"]}, "run_times": ["r²SCAN+rVV10 relaxation of the starting surface in our DFT code, with other functionals' single points (60 atoms): 2,063 s on 32 vCPUs (Intel Xeon).", "r²SCAN+rVV10 relaxations of a gas in our DFT code, with other functionals' single points, 6 runs (1 to 3 atoms): 29 to 800 s each on 8 vCPUs (AMD EPYC).", "relaxations with the treatment undone, on the learned potential PET-MAD-S (1.6): 15 s on 32 vCPUs (AMD EPYC 9755).", "r²SCAN+rVV10 relaxations of the surfaces that products leave behind, in our DFT code, with other functionals' single points, 2 runs (59 to 60 atoms): 3,716 to 4,973 s each on 32 vCPUs (AMD EPYC, Intel Xeon).", "basin hopping on the learned potentials PET-MAD-XS and PET-MAD-S (1.6), 2 runs (63 atoms): 479 to 789 s each on 16 vCPUs (AMD EPYC).", "r²SCAN+rVV10 relaxations of a coverage's candidates in our DFT code, with other functionals' single points (63 atoms): 7,777 s on 32 vCPUs (Intel Xeon)."]}